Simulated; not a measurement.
{"formula": "Zr3Nb2Ga3", "space_group": "P6_3/mcm", "property": "relaxed structure and formation energy", "method": {"name": "r²SCAN", "program": "dft", "known_error": "On alloys and other crystals with few anions or none in our tests, it missed measured formation enthalpies by 0.05 eV per atom and volumes by 1.5% on average. Its competing phases and elements may have used any of our builds. Put on one zero, their energies agreed within 0.13 meV per atom in nine of ten, but about one magnetic run in fifty ended in another state."}, "notes": ["A learned potential took the relaxation's first steps, and DFT finished it. No distortion of lower symmetry was looked for, except any that an order of spins or orbitals brings, so the crystal may be unstable against one.", "The hull is built from a list of measured and predicted phases of these elements, in the same method. Most of those were relaxed by a learned potential and then loosely by DFT, which in a few left the potential's cell as it was.", "In our tests the cohesive energies of 22 transition metals missed by 0.4 eV per atom on average, and a compound carries its elements' errors in proportion.", "The states at the Fermi level are averaged over about 0.1 eV.", "The formation energy is relative to ω-Zr (lower in r²SCAN than its usual form), bcc Nb and α-Ga.", "Our list of phases has no other structure of this formula, so none was compared."], "values": {"formation_energy_eV_per_atom": -0.574, "energy_above_hull_meV_per_atom": 0, "cohesive_energy_eV_per_atom": 5.38, "band_gap_eV": 0.0, "states_at_fermi_level_per_eV_per_atom": 0.45, "unenhanced_sommerfeld_coefficient_mJ_per_K2_per_mol_of_atoms": 1.07, "density_g_per_cm3": 7.35, "volume_Å3_per_atom": 18.88, "magnetic_order": "none", "dimensions_of_bonding": 3, "is_polar": false, "nearest_neighbours_Å": {"Nb–Nb": 2.73, "Zr–Ga": 2.77}, "neighbours": {"Zr": "5 Ga (2 at 2.77, 1 at 2.83 and 2 at 2.98 Å), 4 Nb at 3.35 Å and 6 Zr (4 at 3.38 and 2 at 3.44 Å)", "Nb": "2 Nb at 2.73 Å, 6 Ga at 2.80 Å and 6 Zr at 3.35 Å", "Ga": "5 Zr (2 at 2.77, 1 at 2.83 and 2 at 2.98 Å), 4 Nb at 2.80 Å and 2 Ga at 3.20 Å"}, "lowest_mixture_of_other_formulas": [{"formula": "ZrNbGa", "space_group": "I4/mmm", "share_of_atoms": 0.75, "formation_energy_eV_per_atom": -0.512, "structure_is_from": "Alexandria"}, {"formula": "ZrGa", "space_group": "I4_1/amd", "share_of_atoms": 0.25, "formation_energy_eV_per_atom": -0.724, "structure_is_from": "the Materials Project"}], "energy_above_that_mixture_meV_per_atom": -9}, "structure": {"cell": {"a": 7.985, "c": 5.47}, "sites": [["Zr", "6g", 0.249, 0, 0.25], ["Nb", "4d", "1/3", "2/3", 0], ["Ga", "6g", 0.6036, 0, 0.25]], "relaxed_in": "r²SCAN", "before_relaxation": {"source": "a calculated one, made by putting other elements into a structure from the Materials Project or the Crystallography Open Database and relaxing it with the learned potential PET-OMat", "space_group": "P6_3/mcm", "cell": {"a": 8.046, "c": 5.461}, "sites": [["Zr", "6g", 0.248, 0, 0.25], ["Nb", "4d", "1/3", "2/3", 0], ["Ga", "6g", 0.6031, 0, 0.25]]}}, "notes_on_the_results": {"notes": ["The relaxed crystal is itself among the listed phases, one built by analogy with a form of Hf₃Nb₂Ga₃.", "No lower state came from starting with parallel or opposed spins."]}, "run_times": {"relaxation_and_ground_state": ["The learned potential PET-MAD, first guess at the structure, which DFT may not use (16 atoms): 13 s on 4 vCPUs (Intel Xeon).", "r²SCAN single point, 13 runs: from 8 s (16 atoms, 200 k-points, light settings) to 3.2 min (32 atoms, 100 k-points, spin-polarised, light settings) on 4 vCPUs, summing to 9.3 min.", "r²SCAN relaxation (16 atoms, 175 k-points, 5 steps): 28 s on 4 vCPUs (Intel Xeon 6975P-C).", "r²SCAN relaxation (16 atoms, 441 k-points, 4 steps): 10 s on 16 vCPUs (AMD EPYC).", "r²SCAN single point with band energies (16 atoms, 175 k-points, bands at 96 k-points): 29 s on 4 vCPUs (Intel Xeon 6975P-C).", "Together these used 45 vCPU-minutes."]}}